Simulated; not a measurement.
{"formula": "VNi4Ir", "space_group": "C2/m", "property": "orbital make-up of the electronic states", "method": {"name": "r²SCAN, with Löwdin's projections of the states", "program": "our DFT code", "known_error": "In our tests on 61 crystals, our DFT code and VASP agreed within 0.05 eV on a centre and 1 point on a share nine times in ten, but another choice of orbitals often changes a share by 10 to 60% of itself, and typically moves a centre by 0.1 eV, or by 0.3 for an early metal's d and 0.7 for a metal's p."}, "notes": ["Our DFT code projects the states on free atoms' orbitals, made orthogonal by Löwdin's method, and our own script averages over energy, so counts and shares are approximate.", "A shell's centre is the mean energy of the middle 80% of its filled states, over all its element's atoms, and its marks are the means around their 10% and 90% points. Its count includes its share of the bonds, so a formally empty shell has one too.", "Energies are from the Fermi level, and states are counted down to −12 eV, or −17 for V 3d. A shell may have gaps between its marks, so its centre is a mean and needn't be a level. Weight in a distant band can pull a mark far out, and the centre too.", "Densities of states are of both spins, and are converged to about 5%, except beside narrow peaks and in dips. Those at the Fermi level are averaged over about 0.1 eV, so beside a steep edge they take in its tail.", "The rest of the states lies in shells that aren't named, such as most elements' outer s, or in no orbital, as between the atoms. Most metals' empty p shells aren't projected on, so their neighbours' counts and shares take in part of that weight.", "These states are calculated without spin–orbit coupling, which would split Ir 5d."], "caution": "The crystal's structure or ground state is in some doubt; see the notes after the results.", "structure": {"cell": {"a": 4.427, "b": 7.523, "c": 4.391, "beta": 110.02}, "sites": [["V", "2a", 0, 0, 0], ["Ni", "4g", 0, 0.3321, 0], ["Ni", "4h", 0, 0.1668, 0.5], ["Ir", "2d", 0, 0.5, 0.5]], "relaxed_in": "r²SCAN", "starting_structure": "a calculated one from the Alexandria database"}, "values": {"filled_shells": {"V 3d": {"electrons_per_atom": 3.9, "centre_eV": -2.67, "lower_mark_eV": -5.3, "upper_mark_eV": -0.5}, "Ni 3d": {"electrons_per_atom": 8.8, "centre_eV": -2.26, "lower_mark_eV": -4.4, "upper_mark_eV": -0.8}, "Ir 5d": {"electrons_per_atom": 8.0, "centre_eV": -4.04, "lower_mark_eV": -5.7, "upper_mark_eV": -0.9}}, "states_at_the_fermi_level_per_eV_per_atom": 0.86, "mean_states_per_eV_per_atom_in_ranges_from_the_fermi_level": {"−1.5 to 0 eV": 1.45, "−0.3 to 0 eV": 0.95, "0 to 0.3 eV": 1.07, "0 to 1.5 eV": 1.07}, "shares_at_the_fermi_level_percent": {"Ni 3d": 53, "V 3d": 20, "Ir 5d": 17, "the rest": 9}, "states_at_the_fermi_level_per_eV_per_atom_of_its_element": {"V 3d": 1.06, "Ni 3d": 0.69, "Ir 5d": 0.9}}, "ground_state": {"method": "r²SCAN", "program": "our DFT code", "energy_above_hull_meV_per_atom": 60, "magnetic_order": "ferrimagnetic", "kind_of_order_is_decided_in_this_method": false}, "notes_on_the_results": {"notes": ["Within 1.5 eV of the Fermi level the density of states, per eV and atom and averaged over about 0.1 eV, is highest (2.14) at −1.30 eV. Within 1.5 eV of the Fermi level it is lowest (0.70) at the upper end of that range.", "The remaining notes are on the crystal's structure and ground state.", "The magnetic order is undecided, since the lowest states are too close to rank with confidence. DFT often gives a metal weak moments that the real one lacks, so this one's may not be real.", "Spin–orbit coupling takes the ground state's largest spin moment from 0.44 to 0.25 μB."]}, "run_times": {"this_property": ["Our DFT code, r²SCAN single point with density of states (6 atoms, 900 k-points, 5,184-point k-mesh for the density of states, spin-polarised): 86 s on 16 vCPUs (AMD EPYC)."]}}